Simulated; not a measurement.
{"formula": "Mn3Rh3Se8", "space_group": "R-3m", "property": "Bader charges", "method": {"name": "r²SCAN, with Bader's analysis of the density", "program": "our DFT code", "known_error": "In our tests on over 100 crystals, our DFT code's and VASP's mean charges of an element differed by 0.01 e in the median, and by about 0.3 e at most, in perchlorates, where our DFT code's match a calculation with all the electrons."}, "notes": ["Sites are numbered by element in the order of the structure's list, and are given only where an element's atoms differ by 0.05 e or more.", "A Bader charge is not an oxidation state: in a salt it's usually smaller, and in an alloy it also counts how the atoms share the space.", "Our own script averages the atoms' charges, and gives any maximum of the density on a bond between two like atoms of a non-metal or metalloid to those atoms.", "Electrons between the atoms, as in an electride, count as an atom's unless the density has a maximum there.", "The remaining notes are on the crystal's structure and ground state.", "A non-collinear magnetic order, of which none was calculated, may be lower.", "Without a U, r²SCAN can turn an insulating sulfide or selenide with moments into a metal, as r²SCAN did GaV₄S₈ in our tests, though most such metals had no gap in HSE06 either.", "r²SCAN can give a metal moments that are too large, or that the real one lacks, and can choose the wrong order."], "caution": "The crystal's structure or ground state is in some doubt; see the notes after the results.", "values": {"mean_charges_e": {"Mn": 1.12, "Rh": 0.39, "Se": -0.57}, "charges_of_unlike_sites_e": {"Mn1": 1.19, "Mn2": 1.09, "Se1": -0.46, "Se2": -0.61}, "mean_basin_volumes_Å3": {"Mn": 14.1, "Rh": 15.6, "Se": 25.7}}, "structure": {"cell": {"a": 7.513, "c": 18.077}, "sites": [["Mn", "3a", 0, 0, 0], ["Mn", "6c", 0, 0, 0.3777], ["Rh", "9d", 0.5, 0, 0.5], ["Se", "6c", 0, 0, 0.2369], ["Se", "18h", 0.1525, 0.8475, 0.0899]], "relaxed_in": "r²SCAN", "starting_structure": "a calculated one from the Alexandria database"}, "ground_state": {"method": "r²SCAN", "program": "our DFT code", "energy_above_hull_meV_per_atom": 30, "magnetic_order": "ferrimagnetic", "kind_of_order_is_decided_in_this_method": false}, "notes_on_the_results": {"notes": ["The remaining notes are on the crystal's structure and ground state.", "The magnetic order is undecided, since most of the net moment is that of Mn spins, alone or in chains or layers, on which the other spins' couplings largely cancel, and no order was obtained that differs only in that these alternate."]}, "run_times": {"this_property": ["Our DFT code, r²SCAN single point with Bader charges (14 atoms, 7×7×7 k-mesh, spin-polarised): 92 s on 16 vCPUs (AMD EPYC)."]}}